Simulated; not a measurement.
{"formula": "Gd2ReO5", "space_group": "I4/m", "property": "band gap", "method": {"name": "HSE06, without phonons or spin–orbit coupling, but for the values that name the coupling", "program": "dft", "known_error": "In our tests on 25 oxides of early transition metals to which it gave 2 to 4 eV, HSE06 missed the measured gap, mostly an edge of absorption, by 0.4 eV on average, and was usually too wide."}, "notes": ["HSE06's band edges were sought on its k-mesh, at points where the ground state's bands lie at or near their edges, and where its own levels pointed to a narrower gap. So a place that symmetry doesn't fix is usually taken from those bands, and is only rough.", "That is with the moments along c, and is only an estimate, since a magnet's band edges may be other states in the two methods.", "Coordinates of k are in the reciprocal axes of the conventional cell.", "The remaining notes are on the crystal's structure and ground state.", "r²SCAN can choose the wrong magnetic order, or give one to a crystal that really has none."], "structure": {"cell": {"a": 8.666, "c": 5.78}, "sites": [["Gd", "8h", 0.1035, 0.3209, 0], ["Re", "4e", 0, 0, 0.308], ["O", "4d", 0, 0.5, 0.25], ["O", "16i", 0.0979, 0.8071, 0.2406]], "relaxed_in": "r²SCAN", "starting_structure": "a guess, made by putting other elements into another crystal's structure, and relaxing or resizing it with learned potentials"}, "values": {"band_gap_eV": 2.06, "gap_type": "indirect, but nearly direct", "valence_top_at": "near k = (0.48, 0.49, 0.43)", "conduction_bottom_at": "near k = (0.5, 0.5, 0.5)", "least_direct_gap_eV": 2.08, "least_direct_gap_at": "near k = (0.5, 0.5, 0.5)", "band_gap_with_spin_orbit_eV": 1.91}, "ground_state": {"method": "r²SCAN", "program": "dft", "energy_above_hull_meV_per_atom": 7, "band_gap_eV": 1.32, "band_gap_with_spin_orbit_eV": 1.17, "magnetic_order": "antiferromagnetic"}, "notes_on_the_results": {"notes": ["At their nearest, the two edges' k-points lie 0.07 Å⁻¹ apart.", "The gap with spin–orbit coupling is HSE06's, less the 0.15 eV that the coupling takes from the gap in r²SCAN on this structure.", "The remaining notes are on the crystal's structure and ground state.", "The crystal lies 7 meV per atom above another structure of this formula, a measured one (COD 1521237) in space group P4/n."]}, "run_times": {"this_property": ["HSE06 single point with band energies (16 atoms, 45 k-points, bands at 10 k-points, spin-polarised): 92 s on 16 vCPUs (Intel Xeon)."]}}